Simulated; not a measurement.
{"formula": "C16H15NOS", "space_group": "Cc", "property": "orbital make-up of the electronic states", "method": {"name": "r²SCAN+rVV10, with Löwdin's projections of the states", "program": "our DFT code", "known_error": "In our tests on 61 crystals, our DFT code and VASP agreed within 0.05 eV on a centre and 1 point on a share nine times in ten, but another choice of orbitals often changes a share by 10 to 60% of itself, and typically moves a centre by 0.1 eV, or by 0.3 for an early metal's d and 0.7 for a metal's p."}, "notes": ["Our DFT code projects the states on free atoms' orbitals, made orthogonal by Löwdin's method, and our own script averages over energy, so counts and shares are approximate.", "A shell's centre is the mean energy of the middle 80% of its filled states, over all its element's atoms, and its marks are the means around their 10% and 90% points. Its count includes its share of the bonds, so a formally empty shell has one too.", "Energies are from the valence-band top, and states are counted down to −12 eV. A shell may have gaps between its marks, so its centre is a mean and needn't be a level. Weight in a distant band can pull a mark far out, and the centre too.", "The shares of the highest filled and the lowest empty state are means over any states that are degenerate with them. Those within 0.3 eV can differ, since a flatter band nearby can outweigh that state.", "The rest of the states lies in shells that aren't named, such as most elements' outer s, or in no orbital, as between the atoms.", "The remaining notes are on the crystal's structure and ground state.", "In a crystal of molecules, the gap in r²SCAN+rVV10 was typically 35 to 45% narrower than by G₀W₀ in our tests."], "caution": "Some of these results are doubtful; see the notes after them.", "values": {"filled_shells": {"C 2p": {"electrons_per_atom": 2.8, "centre_eV": -4.81, "lower_mark_eV": -9.1, "upper_mark_eV": -1.1}, "H 1s": {"electrons_per_atom": 0.7, "centre_eV": -5.58, "lower_mark_eV": -9.8, "upper_mark_eV": -2.9}, "O 2p": {"electrons_per_atom": 4.7, "centre_eV": -2.96, "lower_mark_eV": -6.5, "upper_mark_eV": -0.7}, "N 2p": {"electrons_per_atom": 3.4, "centre_eV": -5.02, "lower_mark_eV": -10.6, "upper_mark_eV": -0.7}, "S 3p": {"electrons_per_atom": 3.8, "centre_eV": -3.21, "lower_mark_eV": -7.2, "upper_mark_eV": -0.6}}, "shares_within_0.3_eV_of_the_valence_band_top_percent": {"C 2p": 82, "O 2p": 10, "H 1s": 4, "N 2p": 1, "S 3p": 1, "the rest": 2}, "shares_within_0.3_eV_of_the_conduction_band_bottom_percent": {"C 2p": 82, "S 3p": 5, "H 1s": 3, "O 2p": 1, "the rest": 9}, "shares_of_the_highest_filled_state_percent": {"C 2p": 82, "O 2p": 9, "H 1s": 3, "S 3p": 2, "N 2p": 2, "the rest": 2}, "shares_of_the_lowest_empty_state_percent": {"C 2p": 79, "S 3p": 7, "H 1s": 4, "O 2p": 1, "the rest": 9}}, "structure": {"cell": {"a": 11.72, "b": 13.995, "c": 7.632, "beta": 89.88}, "sites": [["C", "4a", 0, 0.0462, 0], ["C", "4a", 0.0369, 0.177, 0.7996], ["C", "4a", 0.0392, 0.3203, 0.4423], ["C", "4a", 0.0508, 0.2263, 0.3438], ["C", "4a", 0.0745, 0.4094, 0.7114], ["C", "4a", 0.0759, 0.1061, 0.9134], ["C", "4a", 0.1252, 0.2399, 0.7055], ["C", "4a", 0.1252, 0.3796, 0.8867], ["C", "4a", 0.1525, 0.173, 0.4081], ["C", "4a", 0.1906, 0.1796, 0.577], ["C", "4a", 0.2, 0.2943, 0.8379], ["C", "4a", 0.2891, 0.1236, 0.6095], ["C", "4a", 0.3239, 0.0746, 0.4638], ["C", "4a", 0.3435, 0.3752, 0.3562], ["C", "4a", 0.3833, 0.4445, 0.4714], ["C", "4a", 0.42, 0.3143, 0.2715], ["H", "4a", 0.032, -0.0077, 0.0895], ["H", "4a", 0.0541, 0.2424, 0.2041], ["H", "4a", 0.0578, 0.3586, 0.9782], ["H", "4a", 0.1291, 0.4606, 0.6428], ["H", "4a", 0.1666, 0.0965, 0.9334], ["H", "4a", 0.1732, 0.4377, 0.9461], ["H", "4a", 0.2247, 0.2499, 0.9491], ["H", "4a", 0.2774, 0.3183, 0.7703], ["H", "4a", 0.2527, 0.3678, 0.3325], ["H", "4a", 0.3348, 0.12, 0.7325], ["H", "4a", 0.3245, 0.4913, 0.54], ["H", "4a", 0.3942, 0.025, 0.4511], ["H", "4a", 0.3879, 0.2589, 0.1855], ["H", "4a", 0.4725, 0.3156, 0.8649], ["H", "4a", 0.4901, 0.0587, 0.2207], ["O", "4a", 0.0036, 0.3934, 0.3702], ["N", "4a", 0.0711, 0.32, 0.6113], ["S", "4a", 0.2371, 0.0976, 0.2877]], "relaxed_in": "r²SCAN+rVV10", "starting_structure": "a measured one from the Crystallography Open Database"}, "ground_state": {"method": "r²SCAN+rVV10", "program": "our DFT code", "energy_above_hull_meV_per_atom": 166, "magnetic_order": "none"}, "notes_on_the_results": {"notes": ["What a shell has below the lowest energy that is counted, as in the 2s bands of N, O and F, is left out, so its count can be short. That limit may run through a band here, so the marks and centres of N 2p may depend on it.", "The remaining notes are on the crystal's structure and ground state.", "Its volume ends 6% smaller than in the measured structure from which it began. The calculation leaves out thermal and zero-point expansion."]}, "run_times": {"this_property": ["Our DFT code, r²SCAN+rVV10 single point with density of states (68 atoms, 36 k-points, 392-point k-mesh for the density of states): 6.0 min on 16 vCPUs (Intel Xeon)."]}}